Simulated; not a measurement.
{"formula": "Li2HgZnF6", "space_group": "R3", "property": "band gap", "method": {"name": "HSE06, without phonons or spin–orbit coupling, but for the values that name the coupling", "program": "dft"}, "notes": ["The change that spin–orbit coupling makes to the gap is from HSE06 made self-consistent with it."], "structure": {"cell": {"a": 5.257, "c": 13.915}, "sites": [["Li", "3a", 0, 0, 0], ["Li", "3a", 0, 0, 0.4894], ["Hg", "3a", 0, 0, 0.2181], ["Zn", "3a", 0, 0, 0.7015], ["F", "9b", 0.0117, 0.3271, 0.0919], ["F", "9b", 0.0184, 0.6059, 0.2645]], "relaxed_in": "r²SCAN", "starting_structure": "a calculated one from the Alexandria database"}, "values": {"band_gap_eV": 4.61, "gap_type": "direct", "valence_top_at": "Γ", "conduction_bottom_at": "Γ", "least_direct_gap_eV": 4.61, "band_gap_with_spin_orbit_eV": 4.48, "least_direct_gap_with_spin_orbit_eV": 4.48}, "ground_state": {"method": "r²SCAN", "program": "dft", "energy_above_hull_meV_per_atom": 30, "band_gap_eV": 3.08, "band_gap_with_spin_orbit_eV": 2.96, "magnetic_order": "none"}, "notes_on_the_results": {"on_the_method": {"known_error": "In our tests on ten ionic halides to which it gave 4 to 6 eV, HSE06 was 1.1 to 2.6 eV narrower than the measured band gap."}}, "run_times": {"this_property": ["HSE06 single point with band energies, 2 runs (10 atoms, bands at 1 k-point): 9 s (50 k-points) and 17 s (4×4×4 k-mesh) on 16 vCPUs (Intel Xeon).", "HSE06+SOC single point with band energies (10 atoms, 50 k-points, bands at 1 k-point): 55 s on 16 vCPUs (Intel Xeon).", "Together these used 22 vCPU-minutes."]}}